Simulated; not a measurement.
{"film": "amorphous In–W–Zn oxide (In:W:Zn = 3:1:2)", "defect": "one H in an oxygen vacancy", "series": "Single H atoms in oxygen vacancies in amorphous In–W–Zn oxide (In:W:Zn = 3:1:2), from site to site", "method": "Plane-wave PAW DFT in our DFT code, at the one k-point (¼, ¼, ¼) and at the film's own fixed lattice. r²SCAN found the structures, with the middle of a smooth cutoff at 330 eV in the searches and then at 540 eV. HSE06, DD-PBE0 and HISS are single points at those structures, at 510 eV. DD-PBE0 has 1/ε∞ = 0.254 of exact exchange, by the film's calculated ε∞, and HISS is a double range-separated hybrid. An even number of electrons was relaxed without spin, and then tested for a lower magnetic state in r²SCAN, but in the hybrids' single points only at saddles with a narrow gap, and where W has about a fifth or more of r²SCAN's highest filled level. \"HSE06, relaxed\" is no single point, but has each structure converged again in HSE06. At each charge DFT relaxed starting structures about the site, and for a full shell that stayed there a learned potential proposed more. The lowest form at the site was taken, which needn't be the lowest in the cell. Where hops were searched, it then settled, step by step, into any lower minimum that it reaches with its electrons kept, either over less than 0.2 eV or, if that minimum is no hop away, by a way no higher than its lowest hop. Values are for the settled form unless they say otherwise. No search was made for single electrons on one or two W ions, which r²SCAN may not hold. Only forms with the H on metal were searched, and a hydroxyl beside trapped electrons may lie lower, as one did by 1.1 eV in r²SCAN in a cell of amorphous SnO₂. Further electrons count as the defect's if a metal within 4.2 Å of the H has a good share of them, so their trap may be a new bond beside it. Some starts at −1 moved metals, an O or the H by 1 to 3 Å to make room for one, and how fast such a form arises is unknown. The learned potential followed up only the first round of those starts, and only where that gave a new or lower form. A formation energy has the Fermi level at the conduction edge, counts O from ½O₂ and H from ½H₂ at rest, and has Kumagai and Oba's correction for a charge's images. A level (q/q′) is the Fermi level at which those charges tie. Levels are counted from the same method's conduction edge in the perfect cell, with its atoms at rest, so a negative one is in the gap and a positive one in the band. That edge is at Γ, from a 2×2×2 mesh. Electrons that spread over more than a quarter of the atoms are the band's, and give no value. Atoms' shares and charges, lengths and harmonic wavenumbers are r²SCAN's. A free energy adds the ideal gas and three modes for each atom that comes or goes, and no other change in the film's vibrations or edges. To see whether the glass itself had relaxed, each full shell's form was undone, with any missing O put back in the best of up to 25 holes. A form one hop away wasn't, and may include such a gain. It's the end of one of the lowest few hops, and others may end lower. A metal counts as bonded to O and to H within 2.65 and 2.45 Å for In, 2.55 and 2.25 Å for W and 2.5 and 2.25 Å for Zn. A bond to O is broken or made if it passes that by 0.15 Å on both sides. Coordinates are in Å from the O, the vacant site, the H or the middle of two H.", "film's_making": "The film is modelled by 6 cubic and periodic cells of 155 atoms, with no surface and no hydrogen of their own. They're fully oxidised (In at +3, W at +6, Zn at +2), so no cation dopes them, and they have no carriers. A learned potential cooled each from a melt, at 30 K/ps from 1,900 to 700 K, at no pressure. Its cations began mixed at random, and cells so small can't show whether they would separate. r²SCAN relaxed the cells to zero pressure, though a cube keeps a shear stress, mostly of 1 to 2 GPa, and aged them: it put a vacancy (neutral, and +2) or a proton at each O, or a hydride beside each metal atom, relaxed, undid that and relaxed again, and kept forms that were over 0.04 eV lower with no O–O or metal–metal bond. A wider search can still find lower ones. A sputtered or ALD film isn't made so, and its structure may differ.", "known_errors": "A random sample of defects was repeated, across some tens of amorphous oxides of In or Sn with various other cations. At the same structures, 34 r²SCAN levels differed in VASP by 0.03 eV, and 70 formation energies by 0.05 (root mean squares; 2 and 4% of the gap). From each method's conduction edge, 136 levels lay on average 0.53 eV higher in r²SCAN than in the RPA with G₀W₀'s edge, and 0.38 higher in HSE06 (20 and 14% of G₀W₀'s gap). DD-PBE0's and HISS's differed from the RPA's by 2 and 4% of it (root mean squares), though their gaps are 19 and 23% wider. None of those was a one-electron level, or that of a hydroxyl's own search. The following tests are of the same methods in amorphous In–Ga–Zn oxides, and not in this film. At 34 sites r²SCAN's search was repeated with twice the effort and another seed. Of their 60 forms, 49 kept their energy within 0.05 eV. Seven came out lower, by up to 0.4 eV (about 30% of r²SCAN's gap), and four higher, by up to 0.75. Forms in five compositions were relaxed again in cells eight times as large, in r²SCAN at the lower cutoff and with no new search. Some bare vacancies then gave their electrons to the band, and fell by 0.4 to 1.5 eV (30% of r²SCAN's gap or more), so the small cell can hold forms that a film wouldn't. They were all three neutral ones whose filled level lay within 0.3 eV of the conduction edge, three of 13 from there to 0.7, and seven of nine at +1 within 0.6, but none of 13 deeper forms. With electrons kept at the defect, 39 levels moved by 0.05 eV (root mean square; 4% of that gap), and 81 formation energies by 0.06, but 20 others, in which more than five atoms move over 0.5 Å, by 0.18 (15%). Those tests were made before starts that rearrange the film were added at −1. With about twice the starts, that form's energy then stayed within 0.05 eV at 11 of 16 sites, fell at two, by up to 0.7 eV (about half of r²SCAN's gap), and rose at three, by up to 0.5. In cells eight times as large, 20 forms with two electrons trapped beside one H were relaxed again too. Five of the nine whose filled level lay over r²SCAN's conduction edge or within 0.3 eV of it gave them to the band, but none of 11 deeper ones. With their electrons kept, their levels moved by 0.05 eV (root mean square; 3% of r²SCAN's gap).", "lab_check": "Nothing that this method gives for defects in this film has been checked against measurements. Against six measured amorphous oxides with Sn or Mg, HSE06's gaps were on average 31% too narrow, and HISS's and DD-PBE0's 12 and 15% off (root mean squares). What follows is of the same method in oxides of In, Ga and Zn alone. We found no measured thermodynamic level or formation energy of this defect in an amorphous film, so those and their trends with composition are unchecked. In crystalline ZnO, r²SCAN makes H on an O site a shallow donor, as is observed. Five of hydrogen's harmonic wavenumbers in crystalline ZnO and In₂O₃ were 5.3% from measured ones in r²SCAN (root mean square, with the stretches' anharmonicity taken out), which just misses our bar of 5%. This defect's two were 8% low and 5% high. HSE06's gap of amorphous InGaZnO₄ is 21% under measured ones, and DD-PBE0's and HISS's are 8 to 9% over.", "cell": {"atoms": "In30 W10 Zn20 O95", "side_Å": 12.56, "film's_density_g/cm³": 6.67}, "site": "cell 5, site 118 (InZn3), an O that was chosen at random, apart from its cell's others", "that_O_in_the_perfect_film": {"its_metals_(and_how_many_O_each_has)": "Zn at 1.96 Å (4 O), Zn at 1.97 Å (5 O), Zn at 2.00 Å (4 O), In at 2.21 Å (6 O)", "Bader_charge_e": -1.28, "electron's_potential_energy_over_the_mean_at_O_eV": -0.08, "atoms_within_3.5_Å_xyz": "O 0.00 0.00 0.00; Zn -0.45 -1.90 -0.13; Zn 0.54 0.22 -1.88; Zn -1.53 0.32 1.26; In 1.30 1.30 1.24; O -0.50 1.78 2.17; O -1.78 0.86 -2.30; O -2.39 -1.87 0.42; O 2.23 -0.94 -2.01; O -1.03 -0.91 2.88; O 3.10 0.52 0.67; O 0.55 -3.10 1.00; O -0.52 -2.61 -1.95"}, "cell's_gap_eV": {"r²SCAN": 1.87, "HSE06": 2.98, "DD-PBE0": 3.73, "HISS": 3.85, "HSE06, relaxed": 3.05}, "calculated_static_permittivity_in_the_correction": 18.7, "charges": [{"charge": "+1", "starting_structures": "29", "hydrogen_is": "H on metal", "hydrogen": [{"nearest_O_Å": 2.483, "its_metals": "Zn at 1.66 Å (3 O), Zn at 1.68 Å (3 O)", "Bader_charge_e": -0.42}], "from_the_chosen_site_Å": 0.62, "film's_change": {"furthest_move": "O by 1.74 Å", "move_over_0.5_Å": "6 O", "bonds_broken": "3 In–O and 1 Zn–O", "bonds_made": "1 In–O and 2 Zn–O"}, "atoms_within_3.5_Å_xyz": "H 0.00 0.00 0.00; Zn -0.91 0.38 1.33; Zn 0.02 -1.67 -0.12; O 2.39 0.42 -0.50; Zn 1.34 0.41 -2.05; O -1.89 -1.80 0.40; In 1.89 1.60 1.06; O -1.08 1.01 -2.30; O 0.20 1.80 2.20; O -0.40 -0.73 2.96; O 0.05 -2.45 -1.92; O 1.10 -2.85 0.96; O -2.63 0.79 1.90", "H's_wavenumbers_cm⁻¹": [1416, 1269, 585], "formation_energy_eV": {"r²SCAN": 3.89, "HSE06": 3.83, "DD-PBE0": 4.17, "HISS": 4.29, "HSE06, relaxed": 3.83}, "of_which_the_images'_correction_in_r²SCAN_eV": 0.1, "a_lower_form_one_hop_away": {"hop": "from H on metal to a hydroxyl", "barrier_in_r²SCAN_eV": 1.29, "formation_energy_eV": {"r²SCAN": 3.57, "HSE06": 3.63, "DD-PBE0": 3.98, "HISS": 4.38, "HSE06, relaxed": 3.63}}, "to_add_for_a_free_energy_eV": {"note": "Those two gases can't be in equilibrium together. In H₂, water sets a far lower potential for O, which wasn't calculated."}}, {"charge": "0", "starting_structures": "11, of which 1 gave electrons to the conduction band", "hydrogen_is": "H on metal", "hydrogen": [{"nearest_O_Å": 2.676, "its_metals": "Zn at 1.67 Å (3 O), Zn at 1.76 Å (4 O)", "Bader_charge_e": -0.45}], "trapped_electrons": {"of_the_highest_filled_level": "In with 5 O has 19% (and gains 0.38 e), Zn with 4 O has 13% (and gains 0.20 e)", "closest_of_those_metals": "In–Zn at 3.28 Å, against 3.39 in the perfect film"}, "from_the_chosen_site_Å": 0.54, "film's_change": {"furthest_move": "Zn by 0.40 Å", "bonds_made": "1 Zn–O"}, "trapped_electrons'_Kohn–Sham_level_eV": {"r²SCAN": -0.09, "HSE06": -0.51, "DD-PBE0": -1.2, "HISS": -0.91, "HSE06, relaxed": -0.61}, "formation_energy_eV": {"r²SCAN": 4.66, "HSE06": 4.6, "DD-PBE0": 4.62, "HISS": 5.04, "HSE06, relaxed": 4.58}}, {"charge": "−1", "starting_structures": "129, of which 38 gave electrons to the conduction band, 12 trapped their charge elsewhere in the film and 3 went to another place or bonding", "hydrogen_is": "H on metal", "hydrogen": [{"nearest_O_Å": 2.831, "its_metals": "Zn at 1.64 Å (3 O), Zn at 1.77 Å (3 O)", "Bader_charge_e": -0.45}], "trapped_electrons": {"of_the_highest_filled_level": "In with 4 O has 18% (and gains 0.74 e), Zn with 2 O has 18% (and gains 0.54 e)", "closest_of_those_metals": "In–Zn at 2.53 Å, against 2.99 in the perfect film"}, "from_the_chosen_site_Å": 0.74, "film's_change": {"furthest_move": "O by 3.16 Å", "move_over_0.5_Å": "6 O and 1 Zn", "bonds_broken": "4 In–O, 1 W–O and 4 Zn–O", "bonds_made": "2 In–O and 4 Zn–O"}, "atoms_within_3.5_Å_xyz": "H 0.00 0.00 0.00; Zn 0.89 0.37 -1.33; Zn -0.22 -1.69 0.48; Zn -1.00 0.87 2.12; O -2.09 -1.54 1.13; O -0.30 -2.51 -1.29; O -1.67 1.08 -2.08; In 1.31 1.85 1.79; O 1.30 -2.10 1.61; O 2.52 -0.85 -1.31; O 0.23 -0.55 -3.01; Zn 2.83 -1.04 0.66; O 0.87 2.07 -2.31; O 2.98 0.88 1.08; In -1.72 -1.13 -2.67; O -0.73 3.27 -0.69", "H's_wavenumbers_cm⁻¹": [1466, 974, 594], "trapped_electrons'_Kohn–Sham_level_eV": {"r²SCAN": -1.35, "HSE06": -2.04, "DD-PBE0": -2.76, "HISS": -2.64, "HSE06, relaxed": -2.03}, "formation_energy_eV": {"r²SCAN": 3.92, "HSE06": 3.41, "DD-PBE0": 3.07, "HISS": 3.26, "HSE06, relaxed": 3.39}, "of_which_the_images'_correction_in_r²SCAN_eV": 0.07, "to_add_for_a_free_energy_eV": {"note": "Those two gases can't be in equilibrium together. In H₂, water sets a far lower potential for O, which wasn't calculated."}}], "level_(+1/−1)_from_the_conduction_edge_eV": {"r²SCAN": 0.02, "HSE06": -0.21, "DD-PBE0": -0.55, "HISS": -0.52, "HSE06, relaxed": -0.22}, "that_level_with_the_lower_forms_one_hop_away_eV": {"r²SCAN": 0.17, "HSE06": -0.11, "DD-PBE0": -0.46, "HISS": -0.56, "HSE06, relaxed": -0.12}, "stable_charge_at_the_conduction_edge,_before_any_hop": {"r²SCAN": "+1", "HSE06": "−1", "DD-PBE0": "−1", "HISS": "−1", "HSE06, relaxed": "−1"}, "those_methods_agree_on_it": false, "formation_energy_of_this_site's_vacancy_with_no_H,_before_any_settling_elsewhere,_by_charge_eV": {"+2": {"r²SCAN": 5.26, "HSE06": 5.52, "DD-PBE0": 6.23, "HISS": 6.58, "HSE06, relaxed": 5.52}, "0": {"r²SCAN": 3.96, "HSE06": 3.63, "DD-PBE0": 3.66, "HISS": 3.89, "HSE06, relaxed": 3.6}}, "energy_of_filling_it_from_H₂,_for_each_H,_with_electrons_at_the_conduction_edge_eV": {"from charge 0 to +1": {"r²SCAN": -0.07, "HSE06": 0.19, "DD-PBE0": 0.51, "HISS": 0.4, "HSE06, relaxed": 0.24}, "from charge +2 to +1": {"r²SCAN": -1.37, "HSE06": -1.7, "DD-PBE0": -2.06, "HISS": -2.28, "HSE06, relaxed": -1.69}}, "notes": ["At charge 0, in r²SCAN and HSE06, the highest filled level lies over the conduction edge or within 0.6 eV of it, so in a larger cell the band may take its electrons.", "At charge −1, the film doesn't go back once the defect is undone, but in r²SCAN stays 0.61 eV over where it began."], "note_on_the_runs": "A run of rough relaxations has up to four, with the time of all and the steps of the longest.", "run_times": ["rough r²SCAN relaxations of a search, in our DFT code, 88 runs (155 atoms): 52 to 3,160 s each on 4 vCPUs (AMD EPYC, AMD EPYC 9755, Intel Xeon).", "relaxations with a learned potential, and not DFT, 3 runs (155 atoms): 4 to 7 s each on one shared H100.", "r²SCAN relaxation and single point, in our DFT code, 6 runs (155 atoms): 280 to 587 s each on 8 vCPUs (AMD EPYC, AMD EPYC 9755, Intel Xeon).", "single points in HSE06, DD-PBE0, HISS, with the search for lower states, in our DFT code, 5 runs (155 atoms): 45 to 150 s each on one H100.", "HSE06 relaxation and single point, in our DFT code, 2 runs (155 atoms): 440 to 1,618 s each on 16 vCPUs (AMD EPYC, Intel Xeon).", "HSE06 relaxation and single point, in our DFT code, 3 runs (155 atoms): 24 to 51 s each on one H100.", "r²SCAN force constants by finite differences, in our DFT code, 3 runs (155 atoms): 146 to 364 s each on 8 vCPUs (AMD EPYC, Intel Xeon).", "the molecule O₂ in each method, in our DFT code (2 atoms): 59 s on one H200.", "the molecule H₂ in each method, in our DFT code (2 atoms): 42 s on one H200.", "single points in r²SCAN, HSE06, DD-PBE0, HISS, with the search for lower states, in our DFT code (155 atoms): 114 s on one H100.", "single points in HSE06, with the search for lower states, in our DFT code (155 atoms): 40 s on one H100."]}